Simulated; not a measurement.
{"formula": "HfMo2O8", "space_group": "P-3m1", "property": "refractive index and optical absorption", "method": {"name": "r²SCAN+rVV10 by independent particles, moved to HSE06's gap, without excitons, local fields, phonons or spin–orbit coupling", "program": "dft", "known_error": "In our tests on 54 crystals with direct gaps over 1.2 eV, it missed the refractive index measured below the gap by 3% on average, while Abbe numbers were about a quarter too high, and absorption near the edge was often only half the measured."}, "notes": ["Local fields would lower the index and the absorption most for light polarised perpendicular to its layers. In our tests on four layered semiconductors, that index less the one within the layers was 0.2 to 0.6 too high, so a large birefringence may be half the real one, and a small one many times too small or of the wrong sign.", "The onsets share the error of HSE06's gap. In our tests on 35 oxides of early transition metals to which it gave over 4 eV, HSE06's gap was always wider than the measured one, mostly an edge of absorption, by 1.0 eV on average.", "The remaining notes are on the crystal's structure and ground state.", "In a wide-gap oxide of Ti, V, Nb, Ta, Mo or W, the gap in r²SCAN+rVV10 is typically 0 to 15% below the measured edge of absorption, by our tests."], "caution": "Some of these results are doubtful; see the notes after them.", "values": {"refractive_index_at_long_wavelengths": 2.02, "electronic_permittivity": 4.08, "refractive_index_at_589_nm": 2.07, "refractive_index_at_589_nm_by_polarisation": {"across c": 2.06, "along c": 2.11}, "birefringence_at_long_wavelengths": 0.044, "birefringence_at_589_nm": 0.046, "abbe_number": 26, "onset_of_direct_absorption_at_1_per_μm_eV": 4.89, "onset_above_band_gap_eV": 0.1, "onset_of_direct_absorption_at_10_per_μm_eV": 5.21, "direct_absorption_at_589_nm_per_μm": 0, "efficiency_of_an_ideal_solar_cell_0.5_μm_thick_by_direct_absorption_percent": 0.0}, "structure": {"cell": {"a": 5.878, "c": 5.637}, "sites": [["Hf", "1a", 0, 0, 0], ["Mo", "2d", "1/3", "2/3", 0.3065], ["O", "2d", "1/3", "2/3", 0.6082], ["O", "6i", 0.1669, 0.8331, 0.2066]], "relaxed_in": "r²SCAN+rVV10", "starting_structure": "a calculated one from the Open Quantum Materials Database"}, "ground_state": {"method": "r²SCAN+rVV10", "program": "dft", "energy_above_hull_meV_per_atom": 27, "magnetic_order": "none"}, "notes_on_the_results": {"notes": ["Every transition is moved up by 1.04 eV, which makes the least direct gap 4.87 eV, as in HSE06. The band gap in HSE06 is 4.79 eV, and without phonons nothing is absorbed between the two.", "The transition across r²SCAN+rVV10's least direct gap, at Γ, is weak: its Kane energy 2|p|²/m is 0.75 eV, as a mean over polarisations (0.00 across c and 2.2 along c). Several states lie at each end, and the Kane energy is summed over those at one end. The first transition at that point whose mean Kane energy is 1 eV or more lies 0.53 eV higher.", "Some polarisation reaches 1 per μm at 4.87 eV, and at 4.99 eV all of them do, a spread of 0.12 eV. By axis, it is first reached at 4.99 eV across c and 4.87 eV along c.", "Up to 12 eV, the mean ε₂, smoothed, has peaks of 10 at 6.1 eV, 4.5 at 7.8 eV, 4.9 at 8.8 eV and 4.6 at 9.8 eV.", "Spin–orbit coupling, which is left out, narrows the least direct gap by 0.08 eV, and may move the onsets by as much.", "The remaining notes are on the crystal's structure and ground state.", "The crystal lies 27 meV per atom above another structure of this formula, one from the Materials Project in space group C2/c."]}, "run_times": {"this_property": ["HSE06 single point with band energies (11 atoms, 48 k-points, bands at 1 k-point): 12 s on 16 vCPUs (AMD EPYC).", "r²SCAN+rVV10 single point with independent-particle optics, 2 runs (11 atoms, 5×5×5 k-mesh): 17 s (1 k-point for the optics, 36 empty bands) and 6.5 min (51 empty bands) on 4 vCPUs (AMD EPYC).", "Together these used 30 vCPU-minutes."]}}